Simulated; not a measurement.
{"formula": "C17H18N4S", "space_group": "P-1", "property": "spin–orbit splittings at the band edges", "method": {"name": "r²SCAN with spin–orbit coupling", "program": "dft", "known_error": "In our tests on 11 semiconductors with no atom heavier than tellurium, r²SCAN's split-off energies were typically 5% under the measured ones (in Carrier and Wei, arXiv:cond-mat/0403409), while its gaps are usually too narrow, and its spin splittings have had only one test against measurement (Sakano et al., arXiv:1205.3005)."}, "notes": ["The bands, and so the gap, were made self-consistent with spin–orbit coupling, with no atom moved.", "The crystal has an inversion, which with time reversal keeps every level twofold, so no band's spins are split.", "Coordinates of k are in the reciprocal axes of the conventional cell.", "The remaining notes are on the crystal's structure and ground state.", "In a crystal of molecules, the gap in r²SCAN+rVV10 was typically 35 to 45% narrower than by G₀W₀ in our tests."], "values": {"r²SCAN_gap_without_the_coupling_eV": 2.51, "r²SCAN_gap_with_the_coupling_eV": 2.51, "valence_top_at": "Γ", "conduction_bottom_at": "near k = (−0.21, 0.42, 0.46)", "valence_spin_splitting_meV": 0, "valence_spin_splitting_coefficient_α_eV_Å": 0, "conduction_spin_splitting_meV": 0, "conduction_spin_splitting_coefficient_α_eV_Å": 0}, "structure": {"cell": {"a": 7.233, "b": 8.432, "c": 12.941, "alpha": 78.06, "beta": 80.36, "gamma": 88.03}, "sites": [["C", "2i", 0.0014, 0.4674, 0.1646], ["C", "2i", 0.0275, 0.4153, 0.3516], ["C", "2i", 0.0217, 0.4823, 0.7384], ["C", "2i", 0.0751, 0.3143, 0.158], ["C", "2i", 0.1018, 0.2612, 0.3461], ["C", "2i", 0.1288, 0.2131, 0.5443], ["C", "2i", 0.125, 0.2121, 0.2473], ["C", "2i", 0.1588, 0.1547, 0.441], ["C", "2i", 0.26, 0.9751, 0.0146], ["C", "2i", 0.2691, 0.8075, 0.0437], ["C", "2i", 0.3099, 0.0509, 0.9077], ["C", "2i", 0.3242, 0.7156, 0.9661], ["C", "2i", 0.3668, 0.9601, 0.8302], ["C", "2i", 0.3718, 0.7902, 0.8581], ["C", "2i", 0.3699, 0.7723, 0.5024], ["C", "2i", 0.4165, 0.6944, 0.7741], ["C", "2i", 0.4835, 0.5233, 0.7974], ["H", "2i", -0.0087, 0.5433, 0.5736], ["H", "2i", -0.0172, 0.2498, 0.5642], ["H", "2i", 0.0375, 0.4529, 0.9057], ["H", "2i", 0.0779, 0.363, 0.7324], ["H", "2i", 0.0907, 0.2742, 0.0825], ["H", "2i", 0.1587, 0.1226, 0.6128], ["H", "2i", 0.1837, 0.0932, 0.243], ["H", "2i", 0.2183, 0.3183, 0.5374], ["H", "2i", 0.2189, 0.0457, 0.0756], ["H", "2i", 0.2336, 0.7479, 0.1271], ["H", "2i", 0.2849, 0.9478, 0.5822], ["H", "2i", 0.3091, 0.1822, 0.8847], ["H", "2i", 0.3242, 0.5846, 0.9902], ["H", "2i", 0.3717, 0.4852, 0.2426], ["H", "2i", 0.4124, 0.0202, 0.7477], ["H", "2i", 0.3987, 0.4443, 0.7669], ["H", "2i", 0.4733, 0.5774, 0.5992], ["H", "2i", 0.4803, 0.4764, 0.8824], ["N", "2i", 0.2344, 0.0187, 0.4252], ["N", "2i", 0.2933, 0.919, 0.5087], ["N", "2i", 0.3888, 0.7688, 0.6803], ["N", "2i", 0.4228, 0.6936, 0.596], ["S", "2i", 0.3968, 0.6903, 0.3934]], "relaxed_in": "r²SCAN+rVV10", "starting_structure": "a measured one from the Crystallography Open Database"}, "ground_state": {"method": "r²SCAN+rVV10", "program": "dft", "energy_above_hull_meV_per_atom": 217, "magnetic_order": "none"}, "notes_on_the_results": {"notes": ["Without the coupling, neither edge is a threefold level that lies clear of the other bands, so no split-off energy is given.", "The remaining notes are on the crystal's structure and ground state.", "Its volume ends 8% smaller than in the measured structure from which it began. The calculation leaves out thermal and zero-point expansion."]}, "run_times": {"this_property": ["r²SCAN single point, 2 runs (80 atoms): 17 s (18 k-points) and 41 s (60 k-points) on 16 vCPUs (Intel Xeon).", "r²SCAN single point with band energies, 3 runs (80 atoms, 18 k-points): from 37 s (bands at 30 k-points) to 38 s (bands at 32 k-points) on 16 vCPUs (Intel Xeon), summing to 1.9 min.", "r²SCAN+SOC single point with band energies (80 atoms, 18 k-points, with a search for the band edges over many further k-points): 57 s on 16 vCPUs (Intel Xeon).", "Together these used 61 vCPU-minutes."]}}